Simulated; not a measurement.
{"formula": "Au2CdAt4", "space_group": "I-42m", "property": "relaxed structure and formation energy", "method": {"name": "r²SCAN+rVV10", "program": "our DFT code", "known_error": "On compounds with a large volume per atom in our tests, it missed measured formation enthalpies by 0.06 eV per atom and volumes by 1.7% on average."}, "notes": ["A learned potential took the relaxation's first steps, and DFT finished it. No distortion of lower symmetry was looked for, except any that an order of spins or orbitals brings, so the crystal may be unstable against one.", "The hull is built from a list of measured and predicted phases of these elements, in the same method. Most of those were relaxed by a learned potential and then loosely by DFT, which in a few left the potential's cell as it was.", "Our list of phases has no other structure of this formula, so none was compared.", "Nearly all the compounds of At from which the hull is built are copies of like elements' compounds, so a missing competing phase is likelier than usual.", "Spin–orbit coupling, left out unless a result names it, is strong in At. In our r²SCAN tests it raised four astatides' formation energies by 0.2 eV per At atom, lowered KAtF₄'s by as much, and narrowed the astatides' gaps by up to 0.9 eV.", "Astatine has no stable isotope, so this crystal is radioactive.", "With spin–orbit coupling a gap in r²SCAN+rVV10 is usually too narrow, so it needn't be nearer the real one than the gap without."], "caution": "Some of these results are doubtful; see the notes after them.", "values": {"formation_energy_eV_per_atom": -0.072, "energy_above_hull_meV_per_atom": 151, "band_gap_eV": 0.34, "gap_is_direct": true, "least_direct_gap_eV": 0.34, "density_g_per_cm3": 8.4, "volume_Å3_per_atom": 38.0, "magnetic_order": "none", "formation_energy_with_spin_orbit_eV_per_atom": 0.018, "band_gap_with_spin_orbit_eV": 0.0, "states_at_fermi_level_with_spin_orbit_per_eV_per_atom": 0.01, "dimensions_of_bonding": 3, "is_polar": false, "nearest_neighbours_Å": {"Au–At": 2.86, "Cd–At": 2.91}, "neighbours": {"Au": "4 At at 2.86 Å [AuAt₄ tetrahedron]", "Cd": "4 At at 2.91 Å [CdAt₄ tetrahedron, angles 104 to 120°]", "At": "2 Au at 2.86 Å and 1 Cd at 2.91 Å"}, "lowest_mixture_of_other_formulas": [{"formula": "CdAt2", "space_group": "R-3m", "share_of_atoms": 0.429, "formation_energy_eV_per_atom": -0.52, "structure_is_by_analogy": true}, {"formula": "At", "share_of_atoms": 0.286}, {"formula": "Au", "share_of_atoms": 0.286}], "energy_above_that_mixture_meV_per_atom": 151}, "structure": {"cell": {"a": 6.533, "c": 12.466}, "sites": [["Au", "4d", 0, 0.5, 0.25], ["Cd", "2a", 0, 0, 0], ["At", "8i", 0.2269, 0.2269, 0.3841]], "relaxed_in": "r²SCAN+rVV10", "before_relaxation": {"source": "a guess, made by putting other elements into a known structure and scaling its cell", "space_group": "I-42m", "cell": {"a": 6.599, "c": 12.936}, "sites": [["Au", "4d", 0, 0.5, 0.25], ["Cd", "2a", 0, 0, 0], ["At", "8i", 0.239, 0.239, 0.3821]]}}, "notes_on_the_results": {"notes": ["The values with spin–orbit coupling rest on a further run, with no atom moved. All the others leave it out. In our tests on six compounds, our DFT code and VASP differed by 0.01 eV per atom on average in the coupling's effect on the formation energy. The states at the Fermi level that it has with the coupling are averaged over about 0.1 eV, and the mesh of k-points doesn't resolve so few.", "With a gap as narrow as this crystal's, r²SCAN+rVV10 can put the wrong valley lowest, as it does in Ge.", "The formation energy is relative to fcc Au, hcp Cd and solid At₂ (a calculated form, as the solid has never been made).", "No moments survive from a start with parallel spins.", "The band gap is direct, at Γ.", "With spin–orbit coupling it has no gap, as the valence and conduction bands touch.", "In r²SCAN+rVV10, a gap as narrow as this crystal's is often half the real one, or less."]}, "run_times": {"relaxation_and_ground_state": ["The learned potential PET-MAD, first guess at the structure, which DFT may not use (7 atoms): 14 s on 4 vCPUs (Intel Xeon).", "Our DFT code, r²SCAN+rVV10 single point, 5 runs (7 atoms): from 17 s (75 k-points, light settings) to 92 s (32 k-points, spin-polarised) on 4 vCPUs (Intel Xeon), summing to 3.6 min.", "Our DFT code, r²SCAN+rVV10 relaxation, unconverged (7 atoms, 75 k-points, 30 steps): 13 min on 4 vCPUs (Intel Xeon).", "Our DFT code, r²SCAN+rVV10 relaxation (7 atoms, 75 k-points, 2 steps): 59 s on 4 vCPUs (Intel Xeon).", "Our DFT code, r²SCAN+rVV10 relaxation (7 atoms, 147 k-points, 13 steps): 2.2 min on 16 vCPUs (Intel Xeon).", "Our DFT code, r²SCAN+rVV10 single point with band energies, 2 runs (7 atoms, 5×5×5 k-mesh): 42 s (bands at 3 k-points) and 82 s (bands at 61 k-points) on 4 vCPUs (Intel Xeon).", "Our DFT code, r²SCAN+rVV10+SOC single point with band energies, 2 runs (7 atoms, 75 k-points): 21 s (bands at 7 k-points) and 1.9 min (with a search for the band edges over many further k-points) on 16 vCPUs (AMD EPYC).", "Our DFT code, r²SCAN+rVV10+SOC single point with density of states (7 atoms, 75 k-points, 600-point k-mesh for the density of states): 2.2 min on 16 vCPUs (Intel Xeon).", "Together these used 3.1 vCPU-hours."]}}